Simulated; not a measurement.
{"formula": "La2RuPd3As4", "space_group": "P-4m2", "property": "electric field gradients and quadrupole couplings", "method": {"name": "r²SCAN", "program": "dft", "known_error": "In our tests on 74 crystals, none a known magnet or with a U, 83 quadrupole couplings lay typically 10% from the measured ones, but small ones can be far off, and in four salts with nearly degenerate d orbitals Fe's Mössbauer splittings were mostly 1.6 to 3 times too large."}, "notes": ["The gradients are for atoms at rest. Vzz is the tensor's principal value of largest size. A coupling is the size of eQVzz/h, for the isotope's tabulated quadrupole moment Q (Stone, IAEA, INDC(NDS)-0833, 2021). A site's number counts its element's sites in the structure's order.", "The gradients are those of the magnetic state, whose order, uneven filling of the orbitals or slight distortion can give a site a gradient or an asymmetry that the structure's symmetry forbids. Where it makes a site's atoms differ, the largest is given. An NQR line leaves out the hyperfine field of that order, which would split it.", "The remaining notes are on the crystal's structure and ground state.", "r²SCAN can give a metal moments that are too large, or that the real one lacks, and can choose the wrong order."], "caution": "Some of these results are doubtful; see the notes after them.", "values": {"sites": {"La": {"Vzz_1e21_V_per_m2": 1.29, "asymmetry": 0.12, "isotope": "139La", "quadrupole_coupling_size_MHz": 6.44, "highest_NQR_line_MHz": 1.38}, "Ru": {"Vzz_1e21_V_per_m2": -6.52, "asymmetry": 0.0, "isotope": "101Ru", "quadrupole_coupling_size_MHz": 72.5, "highest_NQR_line_MHz": 21.8}, "Pd1": {"Vzz_1e21_V_per_m2": null}, "Pd2": {"Vzz_1e21_V_per_m2": null}, "As1": {"Vzz_1e21_V_per_m2": -10.3, "asymmetry": 0.0, "Vzz_axis": "along c", "isotope": "75As", "quadrupole_coupling_size_MHz": 77.8, "highest_NQR_line_MHz": 38.9}, "As2": {"Vzz_1e21_V_per_m2": -11.4, "asymmetry": 0.0, "Vzz_axis": "along c", "isotope": "75As", "quadrupole_coupling_size_MHz": 85.5, "highest_NQR_line_MHz": 42.7}, "As3": {"Vzz_1e21_V_per_m2": -2.6, "asymmetry": 0.66, "Vzz_axis": "at right angles to c", "isotope": "75As", "quadrupole_coupling_size_MHz": 19.5, "highest_NQR_line_MHz": 10.5}}}, "structure": {"cell": {"a": 4.389, "c": 10.065}, "sites": [["La", "2g", 0, 0.5, 0.2522], ["Ru", "1a", 0, 0, 0], ["Pd", "1b", 0.5, 0.5, 0], ["Pd", "2g", 0, 0.5, 0.6231], ["As", "1c", 0.5, 0.5, 0.5], ["As", "1d", 0, 0, 0.5], ["As", "2g", 0, 0.5, 0.8709]], "relaxed_in": "r²SCAN", "starting_structure": "a calculated one from the Alexandria database"}, "ground_state": {"method": "r²SCAN", "program": "dft", "energy_above_hull_meV_per_atom": 88, "magnetic_order": "antiferromagnetic"}, "notes_on_the_results": {"notes": ["In 10²¹ V/m², Vzz comes out as +0.32 (asymmetry 0.00) at Pd1 and +1.47 (asymmetry 0.79) at Pd2. That isn't given as a value, since it's what is left of large parts that cancel, on which our codes have disagreed.", "By Löwdin's projections, As1's p orbital along the axis of Vzz holds 1.30 electrons, and the two across it 1.13 each on average; As2's p orbital along the axis of Vzz holds 1.31 electrons, and the two across it 1.12 each on average; As3's p orbital along the axis of Vzz holds 1.21 electrons, and the two across it 1.22 each on average. These counts move charge from anions to cations, so they compare only between sites with like neighbours, and to about 0.03 electron. In our tests an imbalance of under 0.2 electron followed the gradient poorly.", "At La and Ru, a coarser mesh of k-points may change the gradient by up to a quarter, or by 0.04 × 10²¹ V/m² where it is small.", "The remaining notes are on the crystal's structure and ground state.", "The ground state leaves out spin–orbit coupling, which is strong on Ru, and can change or remove the moments, and with them the order and any gap."]}, "run_times": {"this_property": ["r²SCAN single point with electric field gradients, 2 runs (20 atoms, spin-polarised): 90 s (256 k-points) and 94 s (500 k-points) on 16 vCPUs.", "r²SCAN single point (20 atoms, 256 k-points, spin-polarised): 58 s on 16 vCPUs (AMD EPYC).", "Together these used 65 vCPU-minutes."]}}